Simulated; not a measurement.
{"material": "amorphous Zn₅₀Mg₂₉Ge₁₆Sn₅ oxide", "family": "amorphous oxide semiconductors", "design": {"base": "Zn", "second": "Mg", "second_percent": 29, "third": "Ge", "third_percent": 16, "fourth": "Sn", "fourth_percent": 5}, "nominal_atomic_percent": {"Ge": 7.24, "Mg": 13.12, "O": 54.75, "Sn": 2.26, "Zn": 22.62}, "method": "One cell of this glass, which learned potentials quenched from the melt and DFT then relaxed. One cell's values scatter about the glass's. Springs kept the hot anions from pairing. So fast a quench leaves more disorder than a real glass has, and the composition may really crystallise or unmix. VASP then calculated the cells in r²SCAN+rVV10 at one k-point, without spin. A cell counts as relaxed if no force is over 0.15 eV/Å. A learned potential proposes how the ions follow a strain or a field, and directions in which it slides are pinned. That can leave one cell's modulus a fifth too high. The moduli are Voigt's averages, an upper bound. Neighbours are counted within 1.32 times the cation's usual distance to its three nearest anions, and their means are over the cations. The mean bond length averages each kind of bond's median. The formation energy is from the elements' crystals and molecules, whose runs had their own cutoff and k-meshes, with no correction. The electrons' responses are plain r²SCAN's. The spectrum is of independent electrons on a finer mesh, with the empty bands raised by HSE06's shift. Tauc's line is fitted where α is 30,000 to 200,000 per cm, and no gap is given where it ends well below the cells' lowest transitions. The index is at 633 nm, from ε∞ in a finite field, with that spectrum's dispersion.", "check_against_measurements": {"summary": "Against measurements on dense films and bulk glasses of oxides and oxynitrides, this method's mean error, and its root-mean-square error in a change, were: density 1% low and 5% (45 cases); Young's modulus 18% low and 21% (29 cases); index 1% high and 3% (34 cases); dielectric constant κ 3% low and 37% (76 cases); Tauc gap 13% low and 23% (31 cases, and 1 with no value). Over amorphous materials of all sorts, they were 1% high and 2% for 50 bond lengths, and 1% high and 13% for 53 coordination numbers. No formation energy or thermal conductivity was compared.", "properties": {"density": {"bar": "met", "least_change_taken_as_resolved": "12%"}, "Young's modulus": {"bar": "missed, with an error in a change of 21% (23% among films), against a bar of 11% and 64% for predicting no change", "least_change_taken_as_resolved": "26%"}, "refractive index": {"bar": "missed, with an error in a change of 4.1% among films, against a bar of 3.5% and 19% for predicting no change", "least_change_taken_as_resolved": "7%"}, "dielectric constant κ": {"bar": "missed, with an error in a change of 37% (45% among films), against a bar of 15% and 90% for predicting no change", "least_change_taken_as_resolved": "57%"}, "mean bond length": {"bar": "missed, with an error in a change of 2.7% among films, against a bar of 2% and 22% for predicting no change", "least_change_taken_as_resolved": "4%"}, "mean coordination number": {"bar": "missed, with an error in a change of 13% (15% among films), against a bar of 10% and 69% for predicting no change", "least_change_taken_as_resolved": "17%"}}}, "atoms_in_the_cell": {"Ge": 7, "Mg": 13, "O": 56, "Sn": 3, "Zn": 23}, "density_g_per_cm3": 4.819, "youngs_modulus_gpa": 100.327, "mean_coordination": 4.413, "mean_bond_length_angstrom": 1.97, "formation_energy_ev_per_atom": -1.974, "static_dielectric_constant": 11.676, "refractive_index": 1.893, "bulk_modulus_gpa": 98.85, "shear_modulus_gpa": 37.693, "electronic_dielectric_constant": 3.451, "hse06_gap_between_levels_at_gamma_ev": 3.063, "failures": [], "structure_from_the_learned_potential": {"cubic_cell_side_angstrom": 10.744, "positions_angstrom": {"Ge": [[5.404, 3.416, 9.902], [1.041, 10.537, 4.446], [8.775, 2.389, 0.49], [6.627, 9.196, 9.393], [3.181, 8.76, 1.244], [0.189, 5.216, 4.663], [0.806, 3.56, 0.767]], "Mg": [[2.911, 5.563, 9.856], [4.945, 4.576, 4.504], [2.361, 3.096, 3.834], [2.216, 2.985, 8.684], [5.554, 5.416, 7.444], [8.091, 4.923, 5.117], [0.693, 9.107, 10.026], [9.337, 7.295, 2.623], [8.233, 4.108, 8.385], [5.837, 0.868, 0.981], [8.79, 6.825, 7.124], [2.108, 0.961, 1.254], [8.831, 10.01, 0.718]], "O": [[10.178, 5.724, 6.183], [5.601, 1.684, 9.928], [9.326, 8.952, 9.856], [4.4, 4.227, 6.353], [8.478, 6.819, 4.314], [3.401, 7.435, 0.081], [6.744, 4.266, 3.72], [8.244, 9.021, 2.281], [3.905, 2.074, 4.485], [5.667, 1.072, 6.925], [2.255, 10.742, 3.156], [9.291, 5.767, 8.804], [4.945, 6.64, 4.569], [4.9, 9.49, 9.066], [8.424, 6.161, 1.277], [0.639, 1.548, 4.651], [6.244, 0.669, 3.055], [1.15, 2.37, 10.272], [9.813, 3.736, 1.037], [9.104, 0.849, 6.935], [6.346, 4.078, 8.627], [7.394, 9.215, 5.085], [1.681, 9.909, 5.919], [1.654, 4.386, 5.087], [10.383, 9.662, 3.893], [7.116, 6.086, 6.53], [8.718, 2.515, 9.49], [3.65, 4.527, 2.985], [3.656, 3.651, 9.981], [7.337, 9.676, 7.892], [1.668, 5.049, 0.633], [9.915, 8.373, 6.879], [3.996, 1.564, 1.649], [6.918, 10.1, 0.146], [0.213, 6.312, 3.339], [4.496, 6.318, 8.807], [1.266, 2.606, 2.206], [0.025, 7.561, 0.646], [5.656, 4.486, 0.577], [1.958, 4.931, 8.286], [0.252, 10.712, 8.85], [1.902, 8.699, 8.48], [7.251, 2.413, 1.282], [5.705, 6.88, 1.728], [8.195, 3.378, 6.53], [0.202, 2.963, 7.416], [9.66, 0.991, 1.141], [2.067, 9.893, 0.515], [4.546, 9.755, 4.959], [3.049, 1.424, 7.834], [2.422, 7.078, 6.0], [7.015, 7.492, 9.794], [4.626, 9.637, 1.835], [9.798, 3.863, 4.322], [2.675, 7.757, 2.628], [8.694, 1.504, 4.075]], "Sn": [[9.821, 2.328, 5.781], [4.282, 0.368, 3.477], [9.058, 7.018, 10.388]], "Zn": [[10.22, 1.939, 2.924], [6.421, 8.656, 1.818], [2.759, 5.285, 6.5], [1.073, 8.116, 6.781], [4.649, 0.629, 8.619], [1.285, 6.6, 1.769], [6.69, 7.343, 4.91], [4.173, 2.256, 6.371], [9.361, 9.899, 7.953], [7.391, 1.677, 7.196], [6.116, 10.068, 6.189], [6.913, 5.264, 2.028], [3.63, 8.099, 5.033], [9.286, 8.552, 5.059], [7.963, 10.439, 3.665], [7.124, 2.434, 3.3], [1.848, 10.627, 7.747], [0.173, 4.921, 7.774], [10.383, 1.719, 8.818], [5.438, 6.495, 10.555], [4.123, 6.419, 2.762], [4.071, 3.497, 1.47], [3.61, 8.037, 8.816]]}}, "structure_relaxed_by_dft": {"cubic_cell_side_angstrom": 10.725, "positions_angstrom": {"Ge": [[5.392, 3.406, 9.875], [1.043, 10.516, 4.431], [8.748, 2.402, 0.496], [6.617, 9.186, 9.377], [3.173, 8.749, 1.25], [0.195, 5.217, 4.66], [0.81, 3.562, 0.764]], "Mg": [[2.914, 5.549, 9.842], [4.926, 4.561, 4.5], [2.354, 3.079, 3.835], [2.194, 2.987, 8.648], [5.541, 5.411, 7.422], [8.08, 4.915, 5.105], [0.695, 9.087, 10.0], [9.313, 7.267, 2.605], [8.216, 4.107, 8.363], [5.839, 0.875, 0.982], [8.764, 6.816, 7.127], [2.108, 0.962, 1.24], [8.825, 9.998, 0.717]], "O": [[10.138, 5.705, 6.175], [5.619, 1.676, 9.906], [9.306, 8.943, 9.833], [4.389, 4.21, 6.351], [8.458, 6.789, 4.291], [3.394, 7.411, 0.095], [6.724, 4.255, 3.728], [8.241, 8.988, 2.264], [3.905, 2.067, 4.472], [5.659, 1.069, 6.911], [2.255, 10.719, 3.138], [9.274, 5.754, 8.794], [4.921, 6.62, 4.587], [4.883, 9.469, 9.063], [8.407, 6.131, 1.266], [0.663, 1.551, 4.657], [6.245, 0.66, 3.041], [1.142, 2.373, 10.243], [9.798, 3.74, 1.056], [9.088, 0.857, 6.931], [6.337, 4.076, 8.602], [7.384, 9.191, 5.055], [1.689, 9.877, 5.906], [1.649, 4.366, 5.083], [10.357, 9.646, 3.887], [7.107, 6.071, 6.521], [8.702, 2.528, 9.474], [3.632, 4.517, 2.987], [3.642, 3.634, 9.943], [7.321, 9.643, 7.861], [1.673, 5.054, 0.628], [9.887, 8.355, 6.868], [3.997, 1.555, 1.632], [6.913, 10.092, 0.149], [0.213, 6.315, 3.332], [4.493, 6.301, 8.794], [1.277, 2.604, 2.201], [0.024, 7.555, 0.645], [5.637, 4.484, 0.571], [1.952, 4.944, 8.277], [0.261, 10.686, 8.838], [1.894, 8.664, 8.459], [7.226, 2.438, 1.294], [5.698, 6.867, 1.743], [8.198, 3.381, 6.516], [0.22, 2.962, 7.42], [9.636, 1.0, 1.147], [2.062, 9.878, 0.501], [4.54, 9.733, 4.946], [3.038, 1.418, 7.826], [2.365, 7.043, 5.934], [7.004, 7.477, 9.782], [4.625, 9.618, 1.831], [9.792, 3.852, 4.299], [2.667, 7.757, 2.648], [8.687, 1.502, 4.084]], "Sn": [[9.826, 2.33, 5.781], [4.282, 0.364, 3.466], [9.036, 7.012, 10.373]], "Zn": [[10.198, 1.997, 2.931], [6.408, 8.644, 1.825], [2.753, 5.277, 6.489], [1.056, 8.086, 6.765], [4.641, 0.627, 8.608], [1.294, 6.595, 1.774], [6.669, 7.329, 4.887], [4.159, 2.242, 6.362], [9.347, 9.893, 7.931], [7.375, 1.69, 7.172], [6.114, 10.046, 6.172], [6.897, 5.239, 2.027], [3.59, 8.093, 5.01], [9.269, 8.517, 5.044], [7.978, 10.419, 3.645], [7.11, 2.424, 3.318], [1.852, 10.597, 7.727], [0.165, 4.93, 7.78], [10.363, 1.708, 8.819], [5.433, 6.484, 10.547], [4.113, 6.41, 2.771], [4.071, 3.487, 1.475], [3.606, 8.011, 8.801]]}}, "run_times": ["melt and quench on the learned potential PET-MAD-S 1.6 (with VASP's single points, to correct its pressure), 6 runs (97 to 102 atoms): 1,972 to 5,043 s each on 16 vCPUs (AMD EPYC, Intel Xeon).", "r²SCAN+rVV10 relaxation in VASP, 6 runs (97 to 102 atoms): 547 to 1,089 s each on 16 vCPUs (AMD EPYC, Intel Xeon).", "r²SCAN response to a field in VASP, 4 runs (97 to 102 atoms): 1,109 to 3,006 s each on 16 vCPUs (AMD EPYC, Intel Xeon).", "r²SCAN+rVV10 force constants in VASP, 4 runs (97 to 102 atoms): 1,483 to 1,886 s each on 16 vCPUs (AMD EPYC, Intel Xeon).", "r²SCAN+rVV10 elastic constants in VASP, 6 runs (97 to 102 atoms): 2,051 to 2,689 s each on 16 vCPUs (AMD EPYC, Intel Xeon).", "HSE06 levels in VASP, 4 runs (97 to 102 atoms): 201 to 311 s each on 16 vCPUs (AMD EPYC, Intel Xeon).", "r²SCAN optical spectrum in VASP, 4 runs (97 to 102 atoms): 1,730 to 2,908 s each on 16 vCPUs (AMD EPYC)."]}